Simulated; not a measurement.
{"property": "XPS core-level shifts at a defect", "host": "SiGe, ordered as zinc blende (the real alloy is random)", "formula": "SiGe", "space_group": "F-43m", "defect": "N on a site of Si", "symbol": "N_Si(+1)", "charge": 1, "series": ["Core-level shifts of N in SiGe, ordered as zinc blende (the real alloy is random)", "Core-level shifts of the host's atoms around a guest on a site of Si in SiGe, ordered as zinc blende (the real alloy is random)"], "method": "Every value is calculated by DFT, and not measured, in the plane-wave PAW program VASP 6.6.1. The cell has 216 sites, on a lattice from r²SCAN in our DFT code, with one mean-value k-point, a cutoff of 410 eV, a finer grid for the density than usual and the PAW files Ge_GW, N and Si_GW. The Ge that gets a hole has Ge_d_GW instead, whose d shell is in the valence, both with the hole and without, but not in the relaxation or the table of atoms. The start is the lowest state of this charge in an earlier search of many sites, shapes and spins, in r²SCAN and HSE06. Its relaxation is in the meta-GGA r²SCAN, as a closed shell. That state's bonds, charges and core levels are used to choose at most three atoms, within 5.5 Å of the defect. On that structure, r²SCAN, the screened hybrid HSE06 and the GGA PBEsol give each one's binding energy as the difference of two total energies (ΔSCF), without and with a whole core hole. Its electron leaves the cell, the valence electrons relax, and the atoms and the other core electrons are held. The hole has no spin, and there is no spin–orbit coupling. Such an energy holds a constant of the PAW file, so only its shift is given, from a reference in the same supercell. Our own code aligns each cell with the perfect one by its far atoms' core levels, and takes out the potential of a charged defect's images, as Kumagai and Oba's point charges (Phys. Rev. B 89, 195205) in the crystal's calculated static permittivity. Bader charges are from critic2, with the smooth valence density summed in the whole density's basins, so they can differ from all-electron ones. The warm-ups start from neutral atoms' density, which in a charged cell draws a harmless warning from VASP's mixer (BRMIX).", "definitions": "A positive shift is to a higher binding energy. It's that between two peaks of one sample, with one Fermi level, in the limit of few defects. A defect that moves the Fermi level also moves all the peaks together, which isn't counted. A charged defect's own potential is counted, with no screening by free carriers or by a nearby defect of the other sign. The initial-state part is from the Kohn–Sham core level in the ground state, and the screening part is the rest, which is negative where the electrons screen the hole better than at the reference. The final state is the one that an SCF with a closed shell reached, and there are no satellites, widths or intensities. Few atoms lie beside a dilute defect, so a shift doesn't show that its peak could be seen. A small v is a vacancy.", "lab_check": "This method missed its lab check, whose mark was a mean miss of 25%. On 36 shifts of a host's atom with one or two known bonds changed, r²SCAN's mean miss was 0.63 eV, or 56% of the measured shifts' mean size (59% in HSE06 and 52% in PBEsol). Of the 34 that were measured at 0.3 eV or more, it gave 33 the right sign and 1 almost no shift, but it gave the smaller shift of Si–H in silicon the wrong sign. All are lines of O, C, Si, Ge or As, so no metal's line was checked, and none was measured at a lone defect in a bulk crystal. They are of the same bond at a surface, at an interface or in a film, where its strain, screening and charge differ. Our shift was too large in 13 of the 14 where our defect was charged (mostly O–H), and too small in 15 of the 22 where it was neutral. On 6 shifts between two forms of a guest, mostly in heavily doped or implanted samples, r²SCAN's mean miss was 2.55 eV (89%), with every sign right. Most of that miss is from two shifts in SiO₂ between forms of opposite charge, which it made about 2.5 times too large.", "known_error": "In our tests in r²SCAN, a cell about twice as large moved 35 shifts at 16 charged defects by a mean 0.02 eV (1.5% of their mean size) and at most 0.08, and 12 shifts at 6 neutral ones by a mean 0.04 eV (6%) and at most 0.15, at a deep defect in silicon. A cutoff of 600 eV with harder PAW files for the light elements moved 20 shifts by a mean 0.01 eV (0.7%). Like atoms' core levels in the perfect cells differ by up to 0.04 eV, and mostly by under 0.01, so a shift of under 0.1 eV means little. Searching 47 defects again, with three times the random moves, found a state that was over 0.1 eV lower at 5 of their 154 stable charges (3%), all in oxides.", "notes": ["Of the reference N_Si(-1): In the search for starts, the same atoms had a lower state as another defect, so this one is metastable.", "With one k-point, atoms that should be alike beside a deep defect in silicon can differ in their places and shifts, and the most shifted of them is the one given. This host's narrow gap probably gives it the same error.", "In our tests on a few gas molecules, the frozen core of this PAW file for Si made Si 2p shifts about 10% larger than all-electron ΔSCF's in PySCF with bonds to F or Cl, and about 20% with bonds to O."], "lines": [{"line": "N 1s", "atom": "N1", "which": "the defect's own N", "neighbours_in_r²SCAN": "4 Ge at 2.12 to 2.13 Å", "against": "the line of N_Si(-1) in the same crystal", "note": "With the hole the lowest empty level lies only 0.02 eV in r²SCAN above the highest filled one, at this k-point, and the far atoms feel only part of the charge that they do of a hole in the perfect crystal (66% in r²SCAN and 70% in HSE06). So some charge may have fallen towards that hole, or another final state may lie close by, and this shift is less sure.", "shift_eV": {"r²SCAN": 1.88, "HSE06": 1.98}, "no_value": {"PBEsol": "With the core hole, a level was partly filled."}, "agreement_between_methods": "The two methods agree on the sign. They span 0.10 eV, or 5% of their mean size.", "parts_in_r²SCAN_eV": {"initial_state": 2.22, "screening": -0.34}, "alignment_and_images_included_in_r²SCAN_eV": 0.37, "reference_sites_in_r²SCAN": [{"neighbours": "3 Ge at 1.95 Å"}]}, {"line": "Ge 2p", "atom": "Ge3", "which": "the Ge whose bonds the defect changes most, or one of several such, which is on or near a site of its own, 2.1 Å from the nearest part of the defect", "neighbours_in_r²SCAN": "1 N at 2.13 Å and 3 Si at 2.45 Å", "against": "the line of Ge in the perfect crystal", "note": "With the hole the lowest empty level lies only 0.06 eV in r²SCAN above the highest filled one, at this k-point. So some charge may have fallen towards that hole, or another final state may lie close by, and this shift is less sure.", "shift_eV": {"r²SCAN": 0.92, "HSE06": 1.01}, "no_value": {"PBEsol": "With the core hole, the far atoms feel about half of the usual charge or less, by a rough test of ours. So unless a filled defect level is only polarised, the valence band may have given the defect much of an electron, leaving a hole spread over the cell, whose energy this cell can't give."}, "agreement_between_methods": "The two methods agree on the sign. They span 0.09 eV, or 9% of their mean size.", "parts_in_r²SCAN_eV": {"initial_state": 0.87, "screening": 0.05}, "alignment_and_images_included_in_r²SCAN_eV": 0.15, "reference_sites_in_r²SCAN": [{"neighbours": "4 Si at 2.40 Å", "Bader_charge_e": -0.35}]}, {"line": "Si 2p", "atom": "Si13", "which": "of the Si at and around the defect, the one with the largest initial-state shift, which is on or near a site of its own, 3.8 Å from the nearest part of the defect", "neighbours_in_r²SCAN": "4 Ge at 2.39 to 2.45 Å", "against": "the line of Si in the perfect crystal", "shift_eV": {"r²SCAN": 0.27, "HSE06": 0.28, "PBEsol": 0.26}, "agreement_between_methods": "The three methods agree on the sign. They span 0.02 eV, or 7% of their mean size.", "parts_in_r²SCAN_eV": {"initial_state": 0.29, "screening": -0.02}, "alignment_and_images_included_in_r²SCAN_eV": 0.14, "reference_sites_in_r²SCAN": [{"neighbours": "4 Ge at 2.40 Å", "Bader_charge_e": 0.35}]}], "structure_in_r²SCAN": {"shape": "One N lies on a 4-fold site of Si, with 4 Ge at 2.12 to 2.13 Å.", "largest_force_eV_per_Å": 0.02, "triplet_above_the_closed_shell_at_this_structure_and_k_point_eV": 0.52, "references": {"N_Si(-1)": "One N lies 0.85 Å from a 4-fold site of Si, with 3 Ge at 1.95 Å."}, "primitive_cell_Å": ["2.7734 -2.7734 0.0000", "-2.7734 0.0000 -2.7734", "2.7734 2.7734 0.0000"], "supercell_matrix": [[3, 6, 3], [3, 0, 3], [3, 0, -3]], "nearest_image_Å": 16.6}, "run_times": ["r²SCAN relaxation in VASP, with core levels and a triplet's single point, 2 runs (216 atoms): 1,479 to 2,702 s each on 16 vCPUs (AMD EPYC).", "r²SCAN relaxation of the perfect cell in VASP, with core levels (216 atoms): 697 s on 16 vCPUs (AMD EPYC).", "r²SCAN single point in VASP, and its Bader charges in critic2, 3 runs (216 atoms): 859 to 1,302 s each on 16 vCPUs (AMD EPYC).", "r²SCAN single points without a core hole and with each, in VASP, from a semilocal warm-up, 5 runs (216 atoms): 925 to 2,614 s each on 16 vCPUs (AMD EPYC, Intel Xeon).", "HSE06 single point without a core hole, in VASP, from a semilocal warm-up, 5 runs (216 atoms): 1,631 to 2,727 s each on 16 vCPUs (AMD EPYC, Intel Xeon).", "HSE06 single point with a core hole, in VASP, from a semilocal warm-up, 6 runs (216 atoms): 1,538 to 2,410 s each on 16 vCPUs (AMD EPYC).", "PBEsol single points without a core hole and with each, in VASP, from a semilocal warm-up, 5 runs (216 atoms): 280 to 1,015 s each on 16 vCPUs (AMD EPYC, Intel Xeon).", "PBEsol single point without a core hole, in VASP, from a semilocal warm-up (216 atoms): 227 s on 16 vCPUs (Intel Xeon)."]}